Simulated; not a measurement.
{"formula": "CsLiMoO4", "space_group": "F-43m", "property": "piezoelectric response", "method": {"name": "r²SCAN, from the Berry phases and stresses of strained cells, the Born charges and the vibrations at Γ, at 0 K", "program": "dft", "known_error": "In our tests of r²SCAN on three crystals like wurtzite, d₃₃ was 2 to 20% from the measured one, and a soft crystal's coefficients, or those whose electrons' and atoms' parts largely cancel, can be much further off."}, "notes": ["The remaining notes are on the crystal's structure and ground state.", "A real form can lie above another if it is made at high pressure or temperature. DFT can also misrank two forms, as r²SCAN puts rutile above anatase, and hcp Co above bcc.", "In a wide-gap oxide of Ti, V, Nb, Ta, Mo or W, the gap in r²SCAN is typically 0 to 15% below the measured edge of absorption, by our tests."], "caution": "Some of these results are doubtful; see the notes after them.", "values": {"largest_longitudinal_e_C_per_m2": null, "largest_longitudinal_d_pC_per_N": null, "largest_shear_d_pC_per_N": null, "size_of_hydrostatic_d_pC_per_N": null, "largest_longitudinal_g_mV_m_per_N": null, "largest_thickness_coupling_k2_percent": null, "largest_shear_thickness_coupling_k2_percent": null, "largest_clamped_film_e31f_C_per_m2": null, "largest_harvesting_figure_GPa": null, "e_C_per_m2": null, "d_pC_per_N": null}, "structure": {"cell": {"a": 8.415}, "sites": [["Cs", "4a", 0, 0, 0], ["Li", "4c", 0.25, 0.25, 0.25], ["Mo", "4b", 0.5, 0.5, 0.5], ["O", "16e", 0.379, 0.379, 0.379]], "relaxed_in": "r²SCAN", "starting_structure": "a calculated one from the Materials Project"}, "ground_state": {"method": "r²SCAN", "program": "dft", "energy_above_hull_meV_per_atom": 7, "magnetic_order": "none"}, "notes_on_the_results": {"notes": ["No reliable coefficients were found. A vibration at Γ is imaginary, at 72i cm⁻¹, so in r²SCAN the crystal would distort, unless zero-point motion or heat holds it. The response to a strain is given only at a minimum. That vibration's kinetic energy is 100% O. Moving the atoms along the vibration at 72i cm⁻¹ would lower the space group to I-4, R3 or Cm, or further, depending on how its components are combined.", "The remaining notes are on the crystal's structure and ground state.", "The crystal lies 7 meV per atom above another structure of this formula, one from OQMD in space group Cc."]}, "run_times": {"this_property": ["r²SCAN DFPT Γ-point phonons, permittivity and Born charges with their ground state (7 atoms, 4×4×4 k-mesh, further k-points of its own for the field's response): 27 s on 4 vCPUs (AMD EPYC)."]}}